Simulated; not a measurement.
{"formula": "ScRuIn", "space_group": "Cmcm", "property": "plasma frequency and Fermi velocity", "method": {"name": "r²SCAN", "program": "The DFT code and BoltzTraP2 26.3.1", "known_error": "In our tests on 28 metals, its plasma frequencies missed the measured ones by 13% in the median and were mostly too high, most of all in the magnets Fe and FeSn, at 1.7 and 2.6 times the measured."}, "notes": ["BoltzTraP2 interpolated the bands from 2100 irreducible k-points. The sums over the Fermi surface are at 300 K, without spin–orbit coupling. The plasma frequency is Drude's, unscreened. All electrons are taken to have one mean free path λ, which isn't calculated. Correlations that make electrons heavier are left out."], "structure": {"cell": {"a": 4.553, "b": 10.705, "c": 4.575}, "sites": [["Sc", "4c", 0, 0.1131, 0.25], ["Ru", "4c", 0, 0.7546, 0.25], ["In", "4c", 0, 0.3995, 0.25]], "relaxed_in": "r²SCAN", "starting_structure": "a calculated one from the Open Quantum Materials Database"}, "values": {"plasma_frequency_eV": 1.82, "rms_fermi_velocity_1e5_m_per_s": 3.45, "resistivity_times_mean_free_path_1e-16_ohm_m2": 60.8, "lowest_plasma_frequency_eV": 1.58, "highest_plasma_frequency_eV": 2.02, "resistivity_times_mean_free_path_along_best_axis_1e-16_ohm_m2": 55.7, "resistivity_times_mean_free_path_along_worst_axis_1e-16_ohm_m2": 64.0}, "ground_state": {"method": "r²SCAN", "program": "dft", "energy_above_hull_meV_per_atom": 20, "magnetic_order": "none"}, "notes_on_the_results": {"notes": ["The plasma frequency is 2.02 eV along a, 1.82 along c and 1.58 along b, with a root mean square of 1.82. On their own k-mesh, these sums have 0.20 states per eV and atom at the Fermi level.", "The resistivity times λ is 55.7 × 10⁻¹⁶ Ω m² along a, 63.5 along b and 64.0 along c, with a harmonic mean of 60.8.", "The remaining notes are on the crystal's structure and ground state.", "The crystal lies 20 meV per atom above another structure of this formula, one from Alexandria in space group I4mm."]}, "run_times": {"this_property": ["r²SCAN single point with band energies (6 atoms, 420 k-points, bands at 117 k-points): 12 s on 4 vCPUs (Intel Xeon).", "r²SCAN single point with band energies, 6 runs (6 atoms, 420 k-points): from 6 s (bands at 320 k-points) to 22 s (bands at 2,100 k-points) on 16 vCPUs (AMD EPYC), summing to 64 s.", "BoltzTraP2, band interpolation and Boltzmann transport, 4 runs (6 atoms, 5 bands): from 4 s (117 irreducible k-points) to 23 s (2,100 irreducible k-points) on 4 vCPUs (Intel Xeon), summing to 37 s.", "Together these used 20 vCPU-minutes."]}}